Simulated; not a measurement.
{"formula": "CrAu5", "space_group": "C2/m", "property": "magnetic moments under pressure", "method": {"name": "r²SCAN, from cells of slightly less and more volume with the shape and atoms relaxed, at 0 K", "program": "dft", "known_error": "In our tests of r²SCAN on three strongly magnetic metals, the net moment's fall with pressure was within 12% of the measured one in two of them, but three times too small in YFe₂, and in 29 crystals whose d ln m/d ln V was 1 or more, another meta-GGA found no magnetic order in half, and typically differed by a factor of two in the rest."}, "notes": ["The values leave out spin–orbit coupling.", "The remaining notes are on the crystal's structure and ground state.", "r²SCAN puts the magnetic metals Cr, Fe and Co too low in energy beside many of their compounds, so one that has been made can seem unstable, most of all where that element is among its competing phases.", "r²SCAN can give a metal moments that are too large, or that the real one lacks, and can choose the wrong order."], "caution": "The crystal's structure or ground state is in some doubt; see the notes after the results.", "structure": {"cell": {"a": 5.001, "b": 8.73, "c": 4.989, "beta": 108.56}, "sites": [["Cr", "2a", 0, 0, 0], ["Au", "2d", 0, 0.5, 0.5], ["Au", "4g", 0, 0.333, 0], ["Au", "4h", 0, 0.1632, 0.5]], "relaxed_in": "r²SCAN", "starting_structure": "a calculated one from the Alexandria database"}, "values": {"log_moment_slope_with_log_volume": 0.27, "hydrostatic_bulk_modulus_GPa": 144}, "ground_state": {"method": "r²SCAN", "program": "dft", "energy_above_hull_meV_per_atom": 19, "magnetic_order": "antiferromagnetic"}, "notes_on_the_results": {"notes": ["With 2% less and more volume (steps of 0.02 in ln V), and the shape and atoms relaxed, in the same magnetic order, the pressure changes by +3.05 and −2.72 GPa, which is a bulk modulus of 144 GPa. Each 1% of volume changes a by 0.31%, b by 0.34% and c by 0.31%, and the angles too.", "The integral of the spin density's size, which is 0.75 μB per atom, changes by −0.56% when squeezed and by +0.54% when stretched, so d ln m/d ln V is 0.27.", "The remaining notes are on the crystal's structure and ground state.", "In its magnetic order, a distortion strains the crystal by up to 1.1%, which is averaged out in the structure that is given."]}, "run_times": {"this_property": ["r²SCAN relaxation in a fixed cell, 11 runs (12 atoms, 432 k-points, spin-polarised): from 51 s (1 step) to 2.4 min (3 steps) on 16 vCPUs (Intel Xeon), summing to 16 min."]}}